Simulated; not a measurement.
{"material": "HfO2 with Sr on 3.12% of the cation sites and compensating vacancies on 1.56% of the O sites, as a (111) film at +2% biaxial strain", "wanted": "its permittivity, stiffness and piezoelectric constants", "series": ["Fluorite oxides with 1 Sr on cation sites and 1 anion vacancy, in a cell of 32 formula units, as a (111) film at +2% strain: the host changes", "HfO2 with 1 Sr on cation sites and 1 anion vacancy, in a cell of 32 formula units, as a (111) film: the strain changes", "HfO2 with 1 X on cation sites and 1 anion vacancy, in a cell of 32 formula units, as a (111) film at +2% strain: the element X changes", "HfO2 with n Sr on cation sites and n anion vacancies, in a cell of 32 formula units, as a (111) film at +2% strain: the number n changes"], "method": "Plane-wave PAW DFT in our DFT code, at 0 K, in a neutral periodic cell of 32 formula units, Hf31SrO63, with a smooth cutoff centred at 570 eV (510 in HSE06). Structures were searched with the learned potential PET-MAD, and relaxed on the forces of r²SCAN+rVV10. The cations are in one fixed quasi-random arrangement. Vacancies and guest anions are on the lowest sites that a search of each stress-free phase found. The search for the tetragonal phase leans against forms in which Hf and Zr lose their eighth bond, so such a form can lie lower. The film is a bulk cell with no surfaces, whose plane is held at this strain from the same composition's stress-free polar phase (positive is tensile). It can stretch and shear out of that plane. The other phases are clamped to that plane, each in the lowest of the orientations that fit it best. One that wasn't found may last in an orientation that fits less well. Values in r²SCAN, PBEsol and LDA are each relaxed again in that functional, on its own lattice. Gaps are between the last filled and the first empty level on four k-points that include Γ, after a search for lower electronic states, and HSE06's are on the r²SCAN+rVV10 structures. Optical permittivities and Born charges are by perturbation theory, on k-points that our DFT code refines. The ions' harmonic response, the stiffness and the Berry phases are by finite differences on the k-point (¼, ¼, ¼).", "definitions": "Permittivities are relative and at fixed strain, stiffnesses are at fixed field, and piezoelectric constants are the proper ones. All are those of one domain, with no part from moving walls, hopping defects or a change of phase. Axes 1, 2 and 3 are x, y and z, which lie along or near each cell's a, b and c. In the polar phase a is the long axis, and c points along the polarisation as counted from the fluorite structure. The tetragonal phase has a cell like the fluorite's, and its fourfold axis is that of its largest shift, which is usually a. d33f is along the normal of the film, with the plane across it clamped. A mean is a third of the trace. Stiffnesses are the slopes of the stress in the strained state, and C13 is that of σ3. The effective polar frequency is that at which one vibration with all the Born charges' strength would give the ions' part of the permittivity. The shifts are means along axis 3, for a field or a strain along it, and linearity is tested only there. Coordinations are Hoppe's effective ones.", "known_errors": ["Mean errors of r²SCAN+rVV10 against measurements at room temperature, with marks that were set beforehand: monoclinic and polar fluorites' static permittivity, 17% on 4 values (mark 25%); bulk yttria-stabilised zirconia's static permittivity, 21% on 4 values (mark 20%) and 44% on 1 change with doping, which misses; doped tetragonal and cubic films' static permittivity, 41% on 6 values (mark 25%), which misses; yttria-stabilised zirconia's optical permittivity, 9% on 1 value (mark 10%).", "For HfO2 and its alloys alone, the sizes were off by these amounts: static permittivity −31 to +145% (8 values).", "For ZrO2 and its alloys alone, the sizes were off by these amounts: static permittivity −11 to +27% (6 values); optical permittivity +9% (1 value).", "Laboratories differ by up to about half on these permittivities. Stiffnesses, piezoelectric constants, strained films and uncompensated vacancies weren't checked against measurements.", "Against denser k-meshes, in one or two doped cells, the semilocal permittivities, stiffnesses and e33 moved by 0.2% at most, and the shears' e by under 2%, but the one k-point splits tetragonal HfO2's two equal principal values by up to 6%.", "In 16 polar cells VASP, along our DFT code's patterns of shifts, differed on average by 2.9% in the ions' part of ε33, 3.7% in e33 and 0.6% in C33.", "In 3 doped hafnias, the standard deviation between two or three quasi-random arrangements was 0 to 2% in the monoclinic phase's mean static permittivity, 1 to 5% in the polar one's, 18 to 39% in the tetragonal one's and 7 to 43% in e33.", "In 5 doped zirconias, the standard deviation between two or three quasi-random arrangements was 0 to 1% in the monoclinic phase's mean static permittivity, 1 to 10% in the polar one's, 2 to 7% in the tetragonal one's and 3 to 32% in e33."], "doubts": ["Some of these results are doubtful; see the notes after them."], "phases": {"polar orthorhombic (Pca2₁)": {"mean_static_permittivity": {"r²SCAN+rVV10": 23.3, "r²SCAN": 24.5, "PBEsol": 24.9, "LDA": 23.2}, "static_permittivity_normal_to_the_film": {"r²SCAN+rVV10": 21.8, "r²SCAN": 22.7, "PBEsol": 23.3, "LDA": 22.1}, "static_permittivity_11_22_33": {"r²SCAN+rVV10": [20.3, 24.7, 24.9], "r²SCAN": [20.9, 26.1, 26.4], "PBEsol": [21.7, 26.9, 26.1], "LDA": [20.6, 25.1, 24.1]}, "mean_optical_permittivity": {"r²SCAN+rVV10": 4.67, "r²SCAN": 4.64, "PBEsol": 5.06, "LDA": 5.09}, "e33_C_per_m2": {"r²SCAN+rVV10": -1.37, "r²SCAN": -1.47, "PBEsol": -1.3, "LDA": -1.28}, "e31_C_per_m2": {"r²SCAN+rVV10": -2.28, "r²SCAN": -2.97, "PBEsol": -2.23, "LDA": -1.6}, "e32_C_per_m2": {"r²SCAN+rVV10": -1.69, "r²SCAN": -1.84, "PBEsol": -1.64, "LDA": -1.5}, "e15_C_per_m2": {"r²SCAN+rVV10": -0.45, "r²SCAN": -0.6, "PBEsol": -0.45, "LDA": -0.29}, "e24_C_per_m2": {"r²SCAN+rVV10": 0.51, "r²SCAN": 0.44, "PBEsol": 0.56, "LDA": 0.65}, "d33f_pm_per_V": {"r²SCAN+rVV10": -1.23, "r²SCAN": -1.79, "PBEsol": -1.06, "LDA": -0.46}, "C11_C22_C33_GPa": {"r²SCAN+rVV10": [308, 374, 375], "r²SCAN": [259, 368, 369], "PBEsol": [295, 358, 359], "LDA": [347, 380, 378]}, "C23_C13_C12_GPa": {"r²SCAN+rVV10": [113, 83, 112], "r²SCAN": [108, 63, 92], "PBEsol": [111, 84, 109], "LDA": [122, 107, 134]}, "C44_C55_C66_GPa": {"r²SCAN+rVV10": [86, 70, 109], "r²SCAN": [83, 60, 102], "PBEsol": [79, 64, 102], "LDA": [85, 76, 112]}, "gap_eV": {"r²SCAN+rVV10": 4.18, "r²SCAN": 4.24, "PBEsol": 3.7, "LDA": 3.66, "HSE06": 5.3}, "lattice_constants_A": {"r²SCAN+rVV10": [5.29, 5.065, 5.099], "r²SCAN": [5.308, 5.077, 5.115], "PBEsol": [5.286, 5.065, 5.097], "LDA": [5.235, 5.024, 5.052]}, "what_explains_them_in_r²SCAN+rVV10": {"angles_deg": [91.4, 91.4, 91.3], "volume_per_cation_site_A3": 34.13, "density_g_per_cm3": 10.079, "by_element": {"Sr": {"coordination": 6.3, "bond_A": 2.45, "bader_charge_e": 1.59, "mean_born_charge_e": 2.63, "shift_against_O_pm_per_MV_per_cm": 0.85, "shift_against_O_pm_per_percent_of_strain": -2.33}, "Hf": {"coordination": 6.6, "bond_A": 2.137, "bader_charge_e": 2.73, "mean_born_charge_e": 5.17, "shift_against_O_pm_per_MV_per_cm": 0.86, "shift_against_O_pm_per_percent_of_strain": -1.0}, "O": {"coordination": 3.3, "bond_A": 2.139, "bader_charge_e": -1.37, "mean_born_charge_e": -2.59}}, "mean_stress_in_the_plane_GPa": 6.6, "anions'_mean_polar_shift_A": 0.261, "vacancies'_and_guest_anions'_sites": [{"what": "anion vacancy", "bonded_sites": ["Hf", "Hf", "Sr"], "nearest_dopant_A": 2.0}], "effective_polar_frequency_per_cm": 283, "ions'_part_of_the_permittivity_33": {"linear": 20.3, "between fields of ±1 MV/cm": 20.3}, "with_the_ions_clamped": {"e33_C_per_m2": 0.57, "C33_GPa": 424}, "ions'_part_of_e33_C_per_m2": {"linear": -1.94, "between strains of ±0.5%": -1.94}}}, "tetragonal (P4₂/nmc)": {"orientation": "It has its fourfold axis at about 55° to the film's normal.", "mean_static_permittivity": {"r²SCAN+rVV10": 29.0, "r²SCAN": 32.8, "PBEsol": 29.7, "LDA": 27.5}, "static_permittivity_normal_to_the_film": {"r²SCAN+rVV10": 26.5, "r²SCAN": 31.8, "PBEsol": 27.2, "LDA": 24.9}, "static_permittivity's_principal_values": {"r²SCAN+rVV10": [19.7, 27.9, 39.5], "r²SCAN": [19.5, 30.5, 48.4], "PBEsol": [20.9, 28.6, 39.5], "LDA": [20.6, 26.8, 35.3]}, "mean_optical_permittivity": {"r²SCAN+rVV10": 4.65, "r²SCAN": 4.62, "PBEsol": 5.05, "LDA": 5.08}, "gap_eV": {"r²SCAN+rVV10": 4.69, "r²SCAN": 4.74, "PBEsol": 4.14, "LDA": 4.09, "HSE06": 5.86}, "lattice_constants_A": {"r²SCAN+rVV10": [5.22, 5.098, 5.085], "r²SCAN": [5.24, 5.114, 5.099], "PBEsol": [5.212, 5.099, 5.083], "LDA": [5.16, 5.055, 5.04]}, "share_of_Hf_and_Zr_with_eight_bonds_of_those_that_vacancies_allow": {"r²SCAN+rVV10": 0.33, "r²SCAN": 0.29, "PBEsol": 0.29, "LDA": 0.33}, "what_explains_them_in_r²SCAN+rVV10": {"angles_deg": [91.2, 92.4, 91.7], "volume_per_cation_site_A3": 33.77, "density_g_per_cm3": 10.185, "by_element": {"Sr": {"coordination": 7.2, "bond_A": 2.501, "bader_charge_e": 1.6, "mean_born_charge_e": 2.62, "shift_against_O_pm_per_MV_per_cm": 0.99}, "Hf": {"coordination": 6.6, "bond_A": 2.133, "bader_charge_e": 2.73, "mean_born_charge_e": 5.18, "shift_against_O_pm_per_MV_per_cm": 1.43}, "O": {"coordination": 3.3, "bond_A": 2.137, "bader_charge_e": -1.37, "mean_born_charge_e": -2.59}}, "mean_stress_in_the_plane_GPa": 2.6, "anions'_mean_tetragonal_shift_along_a_b_c_A": [0.28, 0.03, 0.02], "vacancies'_and_guest_anions'_sites": [{"what": "anion vacancy", "bonded_sites": ["Hf", "Hf", "Hf", "Sr"], "nearest_dopant_A": 2.1}], "effective_polar_frequency_per_cm": 248, "ions'_part_of_the_permittivity_33": {"linear": 34.2, "between fields of ±1 MV/cm": 34.4}}}, "monoclinic (P2₁/c)": {"orientation": "It has its long axis (when stress-free) at about 55° to the film's normal, its twofold axis at about 55° to the film's normal and the normal within its obtuse angle.", "mean_static_permittivity": {"r²SCAN+rVV10": 18.4, "r²SCAN": 18.7, "PBEsol": 19.3, "LDA": 18.4}, "static_permittivity_normal_to_the_film": {"r²SCAN+rVV10": 19.5, "r²SCAN": 19.9, "PBEsol": 20.4, "LDA": 19.4}, "static_permittivity's_principal_values": {"r²SCAN+rVV10": [15.6, 19.5, 20.0], "r²SCAN": [15.6, 20.1, 20.5], "PBEsol": [16.1, 20.7, 21.1], "LDA": [15.6, 19.5, 20.1]}, "mean_optical_permittivity": {"r²SCAN+rVV10": 4.66, "r²SCAN": 4.63, "PBEsol": 5.05, "LDA": 5.08}, "gap_eV": {"r²SCAN+rVV10": 4.19, "r²SCAN": 4.28, "PBEsol": 3.69, "LDA": 3.61, "HSE06": 5.29}, "lattice_constants_A": {"r²SCAN+rVV10": [5.115, 5.308, 4.945], "r²SCAN": [5.136, 5.318, 4.96], "PBEsol": [5.113, 5.31, 4.941], "LDA": [5.062, 5.27, 4.897]}, "what_explains_them_in_r²SCAN+rVV10": {"angles_deg": [90.4, 95.3, 90.5], "volume_per_cation_site_A3": 33.41, "density_g_per_cm3": 10.295, "by_element": {"Sr": {"coordination": 5.7, "bond_A": 2.409, "bader_charge_e": 1.59, "mean_born_charge_e": 2.69, "shift_against_O_pm_per_MV_per_cm": 0.76}, "Hf": {"coordination": 6.6, "bond_A": 2.121, "bader_charge_e": 2.72, "mean_born_charge_e": 5.13, "shift_against_O_pm_per_MV_per_cm": 0.52}, "O": {"coordination": 3.3, "bond_A": 2.121, "bader_charge_e": -1.36, "mean_born_charge_e": -2.57}}, "mean_stress_in_the_plane_GPa": -2.4, "vacancies'_and_guest_anions'_sites": [{"what": "anion vacancy", "bonded_sites": ["Hf", "Hf", "Sr"], "nearest_dopant_A": 2.0}], "effective_polar_frequency_per_cm": 334, "ions'_part_of_the_permittivity_33": {"linear": 14.4, "between fields of ±1 MV/cm": 14.4}}}}, "changes": {"from": "HfO2 with Sr on 3.12% of the cation sites and compensating vacancies on 1.56% of the O sites, as a (111) film at 0% biaxial strain", "the polar phase's static permittivity normal to the film": {"r²SCAN+rVV10": 0.4, "r²SCAN": 0.6, "PBEsol": 0.6, "LDA": 0.6, "methods_agree_on_the_sign": "yes"}, "the polar phase's e33, in C/m²": {"r²SCAN+rVV10": 0.03, "r²SCAN": -0.2, "PBEsol": 0.02, "LDA": 0.19, "methods_agree_on_the_sign": "no"}, "the polar phase's d33 with its plane clamped, in pm/V": {"r²SCAN+rVV10": 1.04, "r²SCAN": 0.78, "PBEsol": 1.2, "LDA": 1.42, "methods_agree_on_the_sign": "yes"}}, "r²SCAN+rVV10_structure_of_the_polar_phase": {"cell_A": [[10.579, -0.117, -0.139], [-0.118, 10.128, -0.139], [-0.118, -0.117, 10.197]], "fractional_positions": {"Sr": "0.0011 0.0100 0.0044", "Hf": "0.9813 0.9885 0.5017; 0.0136 0.7597 0.7526; 0.0144 0.7560 0.2468; 0.9805 0.4866 0.9958; 0.9801 0.4953 0.5045; 0.0151 0.2606 0.7430; 0.0062 0.2683 0.2678; 0.7680 0.9913 0.7506; 0.7664 0.9921 0.2508; 0.7392 0.7617 0.0014; 0.7330 0.7590 0.5008; 0.7637 0.4924 0.7510; 0.7656 0.4958 0.2485; 0.7298 0.2561 0.0003; 0.7298 0.2545 0.5002; 0.4853 0.9855 0.9999; 0.4812 0.9872 0.5013; 0.5170 0.7565 0.7488; 0.5150 0.7571 0.2487; 0.4885 0.4929 0.9990; 0.4821 0.4893 0.4979; 0.5151 0.2557 0.7469; 0.5141 0.2561 0.2492; 0.2647 0.9865 0.7544; 0.2640 0.9902 0.2548; 0.2362 0.7537 0.0000; 0.2310 0.7570 0.5005; 0.2674 0.4960 0.7462; 0.2649 0.4911 0.2466; 0.2516 0.2622 0.9887; 0.2344 0.2546 0.4989", "O": "0.8621 0.8532 0.8703; 0.8835 0.8564 0.6255; 0.8612 0.8585 0.3788; 0.8769 0.8465 0.1335; 0.9326 0.5895 0.8241; 0.8158 0.5926 0.5735; 0.9312 0.5919 0.3270; 0.8161 0.5878 0.0697; 0.8596 0.3548 0.8752; 0.8830 0.3588 0.6250; 0.8607 0.3570 0.3766; 0.8898 0.3580 0.1278; 0.9252 0.1003 0.7993; 0.8123 0.0877 0.5616; 0.9348 0.0910 0.3194; 0.8090 0.1039 0.0849; 0.6145 0.8933 0.8772; 0.6323 0.8926 0.6251; 0.6111 0.8919 0.3764; 0.6333 0.8956 0.1248; 0.6808 0.6570 0.8209; 0.5668 0.6576 0.5707; 0.6807 0.6580 0.3211; 0.5696 0.6597 0.0734; 0.6124 0.3934 0.8739; 0.6331 0.3920 0.6247; 0.6117 0.3932 0.3753; 0.6361 0.3921 0.1248; 0.6759 0.1551 0.8231; 0.5659 0.1566 0.5729; 0.6777 0.1578 0.3221; 0.5576 0.1594 0.0713; 0.3681 0.8532 0.8760; 0.3825 0.8572 0.6277; 0.3615 0.8545 0.3765; 0.3881 0.8592 0.1260; 0.4337 0.5934 0.8245; 0.3179 0.5926 0.5727; 0.4303 0.5897 0.3204; 0.3171 0.5851 0.0711; 0.3672 0.3594 0.8676; 0.3854 0.3560 0.6207; 0.3587 0.3562 0.3700; 0.3902 0.3586 0.1210; 0.4250 0.0964 0.8304; 0.3154 0.0913 0.5747; 0.4296 0.0925 0.3258; 0.2944 0.0901 0.0746; 0.1284 0.8806 0.8706; 0.1309 0.8959 0.6242; 0.1113 0.8906 0.3777; 0.1450 0.8734 0.1349; 0.1796 0.6501 0.8236; 0.0681 0.6593 0.5763; 0.1821 0.6526 0.3259; 0.0731 0.6425 0.0794; 0.1167 0.3900 0.8787; 0.1358 0.3933 0.6246; 0.1117 0.3984 0.3789; 0.1340 0.3491 0.1255; 0.1721 0.1500 0.8321; 0.0664 0.1625 0.5665; 0.1746 0.1559 0.3195"}}, "notes_on_the_results": {"doubts": ["In every method the tetragonal cell has distorted with the cell's own period, and only 29 to 33% of the Hf and Zr that could have eight bonds keep them. That can halve its permittivity."]}, "run_times": ["one phase's search with PET-MAD, and its r²SCAN+rVV10 relaxations in our DFT code, 6 runs (95 atoms): 542 to 3,605 s each on 4 vCPUs (AMD EPYC).", "one phase's r²SCAN+rVV10 relaxations in our DFT code as a clamped film, with starts and steps from PET-MAD, 3 runs (95 atoms): 212 to 694 s each on 8 vCPUs (AMD EPYC, Intel Xeon).", "r²SCAN+rVV10 relaxations and responses to fields and strains, for 3 phases, in our DFT code (95 atoms): 3,645 s on 16 vCPUs (AMD EPYC).", "the phases relaxed again in r²SCAN, in our DFT code, with steps from PET-MAD (95 atoms): 298 s on 8 vCPUs (AMD EPYC).", "r²SCAN relaxations and responses to fields and strains, for 3 phases, in our DFT code (95 atoms): 3,266 s on 16 vCPUs (Intel Xeon).", "the phases relaxed again in PBEsol, in our DFT code, with steps from PET-MAD (95 atoms): 176 s on 8 vCPUs (AMD EPYC).", "PBEsol relaxations and responses to fields and strains, for 3 phases, in our DFT code (95 atoms): 1,684 s on 16 vCPUs (AMD EPYC).", "the phases relaxed again in LDA, in our DFT code, with steps from PET-MAD (95 atoms): 200 s on 8 vCPUs (AMD EPYC).", "LDA relaxations and responses to fields and strains, for 3 phases, in our DFT code (95 atoms): 3,891 s on 16 vCPUs (Intel Xeon).", "HSE06 single points in our DFT code, with a search for lower electronic states (95 atoms): 1,143 s on 16 vCPUs (Intel Xeon)."]}